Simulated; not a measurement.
{"formula": "ZrO2", "space_group": "P2_1/c", "property": "point defect", "of": {"defect": "B on O's site", "site": ["O", "4e", 0.4313, 0.1674, 0.6551]}, "method": {"name": "r²SCAN supercell at one k-point, searched from several starting structures in PBEsol, corrected for its size, and set against HSE06's band edges, with the energies of the states that are stable or nearly so from a larger supercell of 144 atoms", "program": "VASP 6.6.1, with our DFT code for the band edges and the permittivity, and pydefect 0.10.1 for the correction", "known_error": "This sort of defect wasn't checked systematically, but donors' levels deeper than 0.1 eV were 0.4 eV from measured ones on average, and anion vacancies' 0.6 eV; formation energies were 0.5 eV off for Schottky and Frenkel pairs, nearly all in halides, and a like calculation of neutral oxygen vacancies was 0.8 eV off; those tests had no larger supercell."}, "notes": ["The remaining notes are on the crystal's structure and ground state.", "The gap in r²SCAN is typically 20 to 30% too narrow, by our tests."], "caution": "Some of these results are doubtful; see the notes after them.", "structure": {"cell": {"a": 5.154, "b": 5.225, "c": 5.332, "beta": 99.41}, "sites": [["Zr", "4e", 0.2239, 0.0422, 0.2903], ["O", "4e", 0.0503, 0.7427, 0.5222], ["O", "4e", 0.4313, 0.1674, 0.6551]], "relaxed_in": "r²SCAN", "starting_structure": "a measured one from the Crystallography Open Database"}, "values": {"host_band_gap_eV": 5.21, "stable_charges": [3, 1, 0, -1, -3], "further_charges_may_be_stable": true, "transition_levels": [{"charges": "+3/+1", "above_valence_band_eV": 3.6, "below_conduction_band_eV": 1.61}, {"charges": "+1/0", "above_valence_band_eV": 4.31, "below_conduction_band_eV": 0.9}, {"charges": "0/-1", "above_valence_band_eV": 4.34, "below_conduction_band_eV": 0.86}, {"charges": "-1/-3", "above_valence_band_eV": 4.57, "below_conduction_band_eV": 0.64}], "formation_energy_with_fermi_level_at_valence_band_top_eV": {"+3": -6.75, "+2": -3.02, "+1": 0.46, "0": 4.76, "-1": 9.11, "-2": 13.81, "-3": 18.25}, "formation_energy_with_fermi_level_in_mid_gap_eV": null, "growth_for_these_energies": {"favours_the_defect": "most", "chemical_potentials_from_elements_at_0_K_eV": {"B": -1.4, "O": -5.42}, "in_equilibrium_with": ["solid ZrB₂ from the Materials Project"]}, "unpaired_electrons": {"+3": 0, "+1": 0, "0": 1, "-1": 0, "-3": 0}, "capture_of_a_carrier": {"charge_before": 1, "captures": "hole", "zero_phonon_line_eV": 3.48, "relaxation_energy_eV": 0.82, "mean_phonon_energy_meV": 68, "huang_rhys_factor": 12.0, "classical_barrier_to_nonradiative_capture_eV": 2.15, "emission_peak_if_radiative_eV": 2.66, "emission_width_at_300_K_eV": 0.6}}, "ground_state": {"method": "r²SCAN", "program": "our DFT code", "energy_above_hull_meV_per_atom": 0, "magnetic_order": "none"}, "notes_on_the_results": {"notes": ["Charges from +3 to −3 were calculated, in a supercell of 72 atoms whose images lie 9.6 Å apart. There, at one mean-value k-point, away from Γ, VASP relaxed 106 defect structures with PBEsol, and then, with r²SCAN, the best at each charge that the defect held. A relaxation stops, often at its first step in the second functional, once it is predicted to gain under 4 meV more in the first or 8 meV in the second, and that gain is counted. One that runs out of steps may have up to 50 meV left. The size correction (after Kumagai and Oba) uses a static permittivity of 17 to 23 by axis. Each of two sites of O had its own search through the charges. The numbers here are for the site O2, on which the defect costs least in r²SCAN, to within 0.05 eV, at a charge of 0.", "Aligned by the mean electrostatic potential, HSE06's valence-band top lies 0.70 eV below r²SCAN's, and its conduction-band bottom 0.36 eV above r²SCAN's, whose gap is 4.15 eV with the supercell's settings. Unless it is said below, a deep level stays put while those edges move, so its depth changes by that edge's shift.", "With r²SCAN, VASP also relaxed the states that are stable or nearly so in a larger supercell, of 144 atoms whose images lie 12.5 Å apart, and corrected them likewise. That changed their energies by +0.04 eV at +3, +0.02 eV at +2, −0.03 eV at +1, +0.01 eV at 0, +0.03 eV at −1, +0.05 eV at −2 and +0.10 eV at −3. The results include those changes, while the structures, the relaxation that follows a capture and any other state's energy are the first cell's. Counting from the valence-band top, the first cell alone gave (+3/+1) at 3.64 eV; (+1/0) at 4.26 eV; (0/−1) at 4.33 eV; (−1/−3) at 4.53 eV.", "The level (+3/+1) takes more than one electron at once (negative U), and there the charge +2 lies 0.12 eV higher. The level (−1/−3) takes more than one electron at once (negative U), and there the charge −2 lies 0.13 eV higher.", "At a charge of −3, it has 3 Zr at 2.16 to 2.38 Å, where O had 3 Zr at 2.05 to 2.16 Å, and lies 1.0 Å off the site. At a charge of −1, it has 1 O at 1.52 Å and 1 Zr at 2.22 Å, where O had 3 Zr at 2.05 to 2.16 Å (of which 2 Zr are now 2.30 to 2.69 Å away), and lies 1.2 Å off the site. At a charge of 0, with one unpaired electron and 54% of the atoms' spin on one B and one Zr, it has 1 O at 1.46 Å, where O had 3 Zr at 2.05 to 2.16 Å (of which 3 Zr are now 2.35 to 2.70 Å away), and lies 1.2 Å off the site. At a charge of +1, it has 2 O at 1.50 to 1.54 Å, where O had 3 Zr at 2.05 to 2.16 Å (of which 3 Zr are now 2.54 to 2.61 Å away), and lies 1.4 Å off the site. At a charge of +3, it has 3 O at 1.49 to 1.56 Å, where O had 3 Zr at 2.05 to 2.16 Å (of which 3 Zr are now 2.51 to 2.74 Å away), and lies 1.4 Å off the site, and 2 O atoms have moved 0.7 to 0.8 Å towards the defect's site.", "At a charge of +1 the defect can capture a hole from the valence-band top, which frees 3.48 eV. The atoms then move, by 1.7 amu^½ Å in mass-weighted distance, and give 0.82 eV to phonons, so the emission peaks at 2.66 eV. Of that relaxation, 0.34 eV is the correction for the cell's size, mostly for the ions' polarisation beyond it. The motion and its forces are only those within the cell. By the forces that set off that motion, the phonons' mean energy is 68 meV, and so the Huang–Rhys factor is 12. That makes the band 0.56 eV wide at half its height in the cold, and 0.60 eV at 300 K. The two states' parabolas cross 2.1 eV up, which is the classical barrier to capture without light. Any error in HSE06's gap passes into these energies. This capture is at the level (+2/+1), 3.48 eV above the valence-band top and 1.73 eV below the conduction-band bottom. That isn't among the levels above, since the state at a charge of +2 misses being stable by 0.12 eV where it comes nearest. In that state, with one unpaired electron and 31% of the atoms' spin on one B, it has 2 O at 1.45 to 1.49 Å, where O had 3 Zr at 2.05 to 2.16 Å (of which 3 Zr are now 2.50 to 2.83 Å away), and lies 1.4 Å off the site. Stiff modes rule the phonons' mean energy, so the Huang–Rhys factor is a lower bound. The hole is taken from its band's edge, though by this method it first traps itself in this crystal, by 0.38 eV, which would lower the zero-phonon line by as much. In our tests in GaN, this method's emission peaks were 0.15 to 0.9 eV too low.", "The levels on the other site are only for information, and are from r²SCAN's energies in the first supercell, counted from HSE06's valence-band top. On O1 it costs 0.34 eV more in mid-gap, and has (+3/+1) at 3.73 eV; (+1/−3) at 4.17 eV.", "These numbers aren't settled, and are only for information. In mid-gap the formation energy came out at 1.06 eV.", "O₂ is taken as no richer than at 1000 K and 1 bar, and all else is at 0 K. With the Fermi level less than 2.25 eV above the valence-band top its energy is below zero, so it would form until it had pushed the Fermi level back.", "The charge 0 is stable by only 0.02 eV, which is within this method's error, so it may not be stable at all. No charge more positive than +3 was calculated, though it may reach one, so a level may be missing, and the formation energy too high. Only the nearest neighbours are listed, so longer bonds may be left out. An element's sites are numbered in the order in which the structure lists them. HSE06 often makes so wide a gap too narrow, by a few tenths of an eV or, in the widest, by over 2 eV, so levels may lie further from one edge or both than is given, and one just inside the true gap may be missed. The edges' error also passes into the formation energies of charged states, and of those with a shallow or localised carrier.", "The functionals r²SCAN, HSE06 and DD-RSH-CAM agree that this defect can turn positive (a donor level) or negative (an acceptor level), but not on its charges: in r²SCAN it is stable at a charge of +3, +1, 0, −1 and −3; in HSE06 and DD-RSH-CAM at +3, +1, −1 and −3. A level counts here however deep it is, and needn't dope the crystal. Further charges may be stable in each. Of the levels that can be compared, (−1/−3) differs most: r²SCAN, HSE06 and DD-RSH-CAM put it 88%, 90% and 86% of the way up their gaps, and differ by 4% of the gap. These results aren't independent: each hybrid starts from r²SCAN's structures and spins and tries no other charge, and r²SCAN takes HSE06's band edges."]}, "run_times": {"this_property": ["Our DFT code, r²SCAN single point (12 atoms, 72 k-points): 8 s on 4 vCPUs (AMD EPYC).", "Our DFT code, HSE06 single point with band energies (12 atoms, 40 k-points, bands at 5 k-points): 29 s on 16 vCPUs (AMD EPYC).", "Our DFT code, r²SCAN single point with band energies (12 atoms, 126 k-points, bands at 4 k-points): 7 s on 4 vCPUs (AMD EPYC).", "Our DFT code, r²SCAN DFPT Γ-point phonons, permittivity and Born charges with their ground state (12 atoms, 72 k-points, further k-points of its own for the field's response): 28 s on 16 vCPUs (Intel Xeon).", "pydefect, finite-size charge corrections, 119 runs: 2 to 4 s each on 4 vCPUs, summing to 5.2 min.", "Its runs, timed or not, include those on the perfect crystal, and any on an element, but not those behind its hull of competing phases."]}}